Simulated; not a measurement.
{"formula": "La2Pt2Sn", "space_group": "P4/mbm", "property": "optical response and colour of a metal", "method": {"name": "r²SCAN", "program": "dft", "known_error": "In our tests on 21 metals, its reflectance near 633 nm missed the measured one by 4 percentage points in the median, but by 19 to 28 in copper, TiN and AuAl₂, and in an earlier test by 38 in VN."}, "notes": ["The spectrum is that of independent particles, without local fields or spin–orbit coupling. The free electrons' damping isn't calculated, but taken as 0.1 eV. The transitions between bands are smeared by 0.1 eV, and their lifetimes, which would smooth peaks and dips, are left out.", "A reflectance is a flat surface's at normal incidence, and the colour is that of its mirror reflection in daylight. They and ε are means over polarisations. The film is free-standing and has that mean ε, and the sunlight is AM1.5G. The sphere is far smaller than the wavelength, and a value for a range is a mean over photon energy. The dip is the lowest clear local minimum from 390 to 750 nm, and its place is only rough.", "r²SCAN misplaces the f levels of La, so the transitions from or to them are unreliable.", "The lowest plasmon is taken as the first energy at which ε₁ rises through zero with an ε₂ under 2, or under 5 if that zero is sharp. The strongest peak of energy loss can lie far higher. Over 8 eV ε₁ often grazes zero, so the plasmon can be many eV wide, and another zero could have counted. Its energy hasn't been tested against measurement."], "structure": {"cell": {"a": 7.937, "c": 3.93}, "sites": [["La", "4g", 0.1752, 0.6752, 0], ["Pt", "4h", 0.3713, 0.8713, 0.5], ["Sn", "2b", 0, 0, 0.5]], "relaxed_in": "r²SCAN", "starting_structure": "a calculated one from the Alexandria database"}, "values": {"unscreened_plasma_energy_of_free_electrons_eV": 3.84, "least_unscreened_plasma_energy_over_polarisations_eV": 3.43, "polarisation_of_plasmon_and_onset": "along c", "lowest_plasmon_eV": 12.71, "interband_onset_eV": null, "reflectance_percent": {"450 nm": 47, "550 nm": 45, "633 nm": 43, "650 nm": 44}, "permittivity_at_633_nm": {"ε1": 1.2, "ε2": 12}, "dip_in_reflectance": {"wavelength_nm": 610, "reflectance_percent": 42}, "interband_ε2": {"0.5 eV": 91, "0.75 eV": 40, "1 eV": 34, "1.25 eV": 24, "1.5 eV": 18, "2 eV": 12, "3 eV": 14, "5 eV": 7.7}, "colour_CIELAB": {"L*": 72, "a*": 0, "b*": -3, "C*": 3}, "sunlight_absorbed_by_an_opaque_piece_percent": 44, "daylight_through_a_10_nm_film_percent": 32, "width_of_hyperbolic_range_eV": 0.0, "absorption_of_a_small_sphere_in_water_um2_per_um3": {"400 to 700 nm": 16, "700 to 1350 nm": 7.2}, "mean_interband_ε2_from_800_to_2500_nm": 36}, "ground_state": {"method": "r²SCAN", "program": "dft", "energy_above_hull_meV_per_atom": 15, "magnetic_order": "none"}, "notes_on_the_results": {"notes": ["The free electrons' plasma energy is 3.84 eV (3.4 across c and 4.6 along c). The plasmon is given for light polarised along c, where the crystal conducts best. That polarisation's ε₁ first rises through zero at 1.78 eV, but with an ε₂ of 8.6 that is too damped to count as a plasmon. The lowest zero that is sharp, or has little loss, is the plasmon at 12.71 eV.", "Up to 8 eV, the mean ε₂ of the transitions between bands has a local peak of 15 at 3.6 eV. For light polarised along c, the ε₂ of the transitions between bands is already over 1 at 0.3 eV, the lowest energy that is looked at, so no onset is given. A clear window, in which it stays under 1 just above the plasmon, is looked for only where the plasmon lies under 5 eV.", "At 633 nm, by axis, ε is −0.10 + 14i across c and 3.8 + 8.1i along c. Depending on the polarisation, it reflects 48% across c and 33% along c, a contrast of 15 points.", "Between 0.5 and 5 eV, a small sphere of it in water absorbs with its most prominent peak at 1.88 eV, where its cross-section for each volume is 15 μm² per μm³ and ε is 2.2 + 7.8i for the polarisation that absorbs most. By 5 eV that cross-section has risen further, to 68. The sphere's plasmon needs ε₁ near −3.5 and a small ε₂.", "From 1.79 eV to 1.96 eV, ε₁ is negative for one polarisation and positive for another, and that is the widest of several such stretches. But to count as hyperbolic it has to be larger in size than ε₂ in both, and no such range is 0.05 eV wide. Within that stretch it comes nearest at 1.86 eV, where ε is −2.8 + 15i across c and 1.7 + 7.9i along c."]}, "run_times": {"this_property": ["r²SCAN single point with independent-particle optics (10 atoms, 224 k-points, 112-point k-mesh for the optics, 211 bands, k·p interpolation between the k-points): 2.1 min on 4 vCPUs (AMD EPYC)."]}}